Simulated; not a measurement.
{"formula": "CrNbO4", "space_group": "Pbcn", "property": "a calculation that gave no result", "of": {"calculation": "magnetocrystalline anisotropy", "settings": {"functional": "r2SCAN", "self-consistent": false}}, "method": {"name": "magnetocrystalline anisotropy, for the crystal as relaxed in r²SCAN+U (U = 1 eV on Cr)", "program": "dft"}, "notes": ["The remaining notes are on the crystal's structure and ground state.", "In our tests on oxides, the gap in r²SCAN with a U missed measured ones by 0.5 eV on average, and was about as often too wide as too narrow.", "r²SCAN+U can choose the wrong magnetic order, or give one to a crystal that really has none."], "structure": {"cell": {"a": 4.514, "b": 11.574, "c": 4.868}, "sites": [["Cr", "4c", 0, 0.0645, 0.25], ["Nb", "4c", 0, 0.3283, 0.25], ["O", "8d", 0.2289, 0.1899, 0.0768], ["O", "8d", 0.2425, 0.0612, 0.5836]], "relaxed_in": "r²SCAN+U (U = 1 eV on Cr)", "starting_structure": "a calculated one from the Materials Project"}, "ground_state": {"method": "r²SCAN+U", "program": "dft", "energy_above_hull_meV_per_atom": 0, "magnetic_order": "antiferromagnetic"}, "notes_on_the_results": {"notes": ["The anisotropy is not settled, since the spins' response to spin–orbit coupling comes out unstable. An unstable response may be the method's fault, or the calculated collinear order may be no minimum."]}, "run_times": {"this_calculation": ["r²SCAN single point with force-theorem magnetic anisotropy, stopped by an error, 3 runs (24 atoms, 36 k-points, spin-polarised): 49 s to 1.7 min each on 16 vCPUs (AMD EPYC), summing to 3.5 min."]}}